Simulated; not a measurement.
{"formula": "C36H34N4O4", "space_group": "P-1", "property": "Bader charges", "method": {"name": "r²SCAN+rVV10, with Bader's analysis of the density", "program": "our DFT code", "known_error": "In our tests on over 100 crystals, our DFT code's and VASP's mean charges of an element differed by 0.01 e in the median, and by about 0.3 e at most, in perchlorates, where our DFT code's match a calculation with all the electrons."}, "notes": ["Sites are numbered by element in the order of the structure's list, and are given only where an element's atoms differ by 0.05 e or more.", "A Bader charge is not an oxidation state: in a salt it's usually smaller, and in an alloy it also counts how the atoms share the space.", "Our own script averages the atoms' charges, and gives any maximum of the density on a bond between two like atoms of a non-metal or metalloid to those atoms."], "caution": "The crystal's structure or ground state is in some doubt; see the notes after the results.", "structure": {"cell": {"a": 7.586, "b": 10.197, "c": 11.086, "alpha": 62.38, "beta": 87.94, "gamma": 68.61}, "sites": [["C", "2i", 0.0266, 0.4532, 0.1817], ["C", "2i", 0.0469, 0.0328, 0.1011], ["C", "2i", 0.0623, 0.2774, 0.2586], ["C", "2i", 0.078, 0.8451, 0.0204], ["C", "2i", 0.0878, 0.0724, 0.2059], ["C", "2i", 0.1297, 0.8723, 0.1234], ["C", "2i", 0.1743, 0.1384, 0.6214], ["C", "2i", 0.1853, 0.2306, 0.679], ["C", "2i", 0.3063, 0.9786, 0.6732], ["C", "2i", 0.3277, 0.1672, 0.7895], ["C", "2i", 0.3603, 0.5917, 0.2738], ["C", "2i", 0.3798, 0.4675, 0.4071], ["C", "2i", 0.4119, 0.7311, 0.6518], ["C", "2i", 0.43, 0.607, 0.7852], ["C", "2i", 0.4587, 0.5521, 0.1781], ["C", "2i", 0.4485, 0.9146, 0.7853], ["C", "2i", 0.4584, 0.0087, 0.8415], ["C", "2i", 0.4921, 0.3088, 0.444], ["H", "2i", 0.0493, 0.4915, 0.2548], ["H", "2i", 0.0392, 0.7478, 0.6703], ["H", "2i", 0.0611, 0.188, 0.5369], ["H", "2i", 0.1264, 0.475, 0.1087], ["H", "2i", 0.0803, 0.3534, 0.6371], ["H", "2i", 0.1194, 0.4732, 0.8748], ["H", "2i", 0.1342, 0.7242, 0.035], ["H", "2i", 0.2081, 0.2038, 0.316], ["H", "2i", 0.2463, 0.7769, 0.3212], ["H", "2i", 0.2316, 0.957, 0.5095], ["H", "2i", 0.305, 0.4961, 0.4825], ["H", "2i", 0.3373, 0.2403, 0.8333], ["H", "2i", 0.3509, 0.6355, 0.8593], ["H", "2i", 0.4276, 0.0424, 0.0738], ["H", "2i", 0.4519, 0.647, 0.0758], ["H", "2i", 0.4468, 0.208, 0.1732], ["H", "2i", 0.4965, 0.786, 0.4527], ["O", "2i", 0.0365, 0.2305, 0.1577], ["O", "2i", 0.1612, 0.9736, 0.3261], ["N", "2i", 0.2509, 0.7496, 0.2438], ["N", "2i", 0.2918, 0.8918, 0.6105]], "relaxed_in": "r²SCAN+rVV10", "starting_structure": "a measured one from the Crystallography Open Database"}, "values": {"mean_charges_e": {"C": 0.19, "H": 0.09, "O": -1.2, "N": -1.32}, "charges_of_unlike_sites_e": {"C1": 0.0, "C2": 0.01, "C3": 0.43, "C4": 0.0, "C5": 1.59, "C6": 0.48, "C7": -0.03, "C8": -0.03, "C9": 0.41, "C10": -0.04, "C11": 0.42, "C12": -0.03, "C13": 0.4, "C14": -0.04, "C15": -0.04, "C16": -0.04, "C17": -0.04, "C18": -0.03, "H1": 0.03, "H2": 0.05, "H3": 0.04, "H4": 0.02, "H5": 0.03, "H6": 0.02, "H7": 0.08, "H8": 0.05, "H9": 0.48, "H10": 0.46, "H11": 0.05, "H12": 0.04, "H13": 0.05, "H14": 0.05, "H15": 0.05, "H16": 0.04, "H17": 0.09, "O1": -1.15, "O2": -1.24}, "mean_basin_volumes_Å3": {"C": 9.9, "H": 6.2, "O": 14.6, "N": 13.5}}, "ground_state": {"method": "r²SCAN+rVV10", "program": "our DFT code", "energy_above_hull_meV_per_atom": 173, "magnetic_order": "none"}, "notes_on_the_results": {"notes": ["The basins leave out 2% of the cell, where the density is under 0.001 electrons per bohr³.", "The remaining notes are on the crystal's structure and ground state.", "Its volume ends 7% smaller than in the measured structure from which it began. The calculation leaves out thermal and zero-point expansion.", "In our tests on crystals of molecules, so narrow a gap in r²SCAN+rVV10 was typically 25 to 40% narrower than HSE06's, which may itself be too narrow."]}, "run_times": {"this_property": ["Our DFT code, r²SCAN+rVV10 single point with Bader charges (78 atoms, 64 k-points): 50 s on 16 vCPUs (AMD EPYC)."]}}